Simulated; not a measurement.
{"formula": "La3Rh7Zn2", "space_group": "R-3m", "property": "vacancy", "of": {"defect": "Rh vacancy", "site": ["Rh", "18h", 0.1656, 0.8344, 0.2521], "charge": 0}, "method": {"name": "r²SCAN supercell, relaxed in a fixed cell", "program": "dft", "known_error": "In 25 pure metals the vacancy's energy was 0.3 eV from the measured one on average and up to 1.1 eV off; no alloy or metallic compound was checked, and of magnetic compounds only two oxides, whose O vacancies were 0.3 and 0.9 eV too high."}, "notes": ["It is in a supercell of 48 atoms that repeats every 10.5 Å.", "In the compound the chemical potential of Rh is at most its element's, and wherever it is lower, the vacancy costs less by as much.", "An element's sites are numbered in the order in which the structure lists them."], "structure": {"cell": {"a": 5.452, "c": 25.063}, "sites": [["La", "3a", 0, 0, 0], ["La", "6c", 0, 0, 0.1392], ["Rh", "3b", 0, 0, 0.5], ["Rh", "18h", 0.1656, 0.8344, 0.2521], ["Zn", "6c", 0, 0, 0.3343]], "relaxed_in": "r²SCAN", "starting_structure": "a calculated one from the Alexandria database"}, "values": {"formation_energy_with_its_atom_put_in_its_element_eV": 1.95, "the_same_with_no_atom_moved_eV": 2.05, "element_as": "fcc Rh (space group Fm-3m)", "change_of_net_moment_muB": 0.0}, "ground_state": {"method": "r²SCAN", "program": "dft", "energy_above_hull_meV_per_atom": 0, "magnetic_order": "none"}, "notes_on_the_results": {"notes": ["Of the sites that DFT relaxed, the cheapest is Rh2.", "Relaxing moves the nearest atoms: 2 Zn by 0.11 Å inwards on average; 5 Rh by 0.02 Å outwards.", "A learned potential (PET-OMat) gave DFT its first guesses, and found no other low minimum by pushing the atoms around this vacancy. Also relaxed: Rh1, 0.33 eV higher (its largest move is La's 0.06 Å). That comparison is only on the relaxation's coarser k-points."]}, "run_times": {"this_property": ["The learned potential PET-OMat, relaxations of a supercell with a vacancy (47 atoms, 2 defect positions): 28 s on 16 vCPUs (AMD EPYC).", "r²SCAN relaxation in a fixed cell, 3 runs (3×3×3 k-mesh): from 28 s (47 atoms, 4 steps) to 65 s (47 atoms, 5 steps) on 16 vCPUs, summing to 2.4 min.", "r²SCAN single point, 8 runs: from 20 s (47 atoms, 3×3×3 k-mesh, spin-polarised) to 5.4 min (47 atoms, 243 k-points) on 16 vCPUs, summing to 12 min.", "r²SCAN single point (12 atoms, 108 k-points): 16 s on 4 vCPUs (Intel Xeon).", "Together these used 3.9 vCPU-hours.", "Its runs, timed or not, include those on the perfect crystal, but not any shared ones behind its element's energy."]}}